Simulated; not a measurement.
{"formula": "BaCuCmO2(BO3)", "space_group": "P4bm", "property": "a calculation that gave no result", "of": {"calculation": "magnetocrystalline anisotropy", "settings": {"functional": "r2SCAN", "self-consistent": true}}, "method": {"name": "magnetocrystalline anisotropy, for the crystal as relaxed in r²SCAN+U (U = 3 eV on Cu)", "program": "dft"}, "notes": ["The remaining notes are on the crystal's structure and ground state.", "Nearly all the compounds of Cm from which the hull is built are copies of like elements' compounds, so a missing competing phase is likelier than usual.", "In our tests on ten oxides and oxychlorides of divalent Cu, the gap in r²SCAN with a U missed measured ones by 0.4 eV on average, and was from 1.0 too narrow to 0.4 too wide.", "With spin–orbit coupling a gap in r²SCAN+U is usually too narrow, so it needn't be nearer the real one than the gap without.", "r²SCAN+U can choose the wrong magnetic order, or give one to a crystal that really has none."], "structure": {"cell": {"a": 5.519, "c": 7.457}, "sites": [["Ba", "2a", 0, 0, 0], ["Cu", "2b", 0.5, 0, 0.2715], ["Cm", "2a", 0, 0, 0.4938], ["B", "2b", 0.5, 0, 0.7598], ["O", "2b", 0.5, 0, 0.9455], ["O", "4c", 0.1554, 0.6554, 0.6713], ["O", "4c", 0.2526, 0.7526, 0.2898]], "relaxed_in": "r²SCAN+U (U = 3 eV on Cu)", "starting_structure": "a guess, made by putting other elements into another crystal's structure, with its cell estimated from like compounds, by learned potentials and a fit to DFT's volumes"}, "ground_state": {"method": "r²SCAN+U", "program": "dft", "energy_above_hull_meV_per_atom": 0, "magnetic_order": "antiferromagnetic"}, "notes_on_the_results": {"notes": ["The anisotropy is not settled, since the spins' response to spin–orbit coupling comes out unstable. An unstable response may be the method's fault, or the calculated collinear order may be no minimum."]}, "run_times": {"this_calculation": ["r²SCAN single point with force-theorem magnetic anisotropy, stopped by an error, 3 runs (18 atoms, 54 k-points, spin-polarised): 76 s to 2.1 min each on 16 vCPUs (Intel Xeon), summing to 4.7 min."]}}